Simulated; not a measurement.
{"formula": "TiNbO4", "space_group": "C2/m", "property": "lattice thermal conductivity", "of": {"temperature_K": 300}, "method": {"name": "the phonons' Boltzmann equation with three-phonon, four-phonon and isotope scattering but none by spins, and wave-like tunnelling between branches, on forces from r²SCAN+U", "program": "The DFT code, phono3py 4.13 and FourPhonon 1.3, with our own scripts for the force constants", "known_error": "Our test against measurement left out runs that failed such a check."}, "notes": ["Those differ slightly, which adds to the error of any difference between the runs, and can by itself fail a check.", "The crystal is taken as perfectly ordered, and any mixing of its elements on one kind of site, as in a solid solution, would usually lower the conductivity, and greatly if their masses differ widely.", "Wavevectors q are in the reciprocal axes of the conventional cell.", "The remaining notes are on the crystal's structure and ground state.", "r²SCAN+U can choose the wrong magnetic order, or give one to a crystal that really has none.", "A U can give moments to a compound with one d electron that really has none, as it does the metal SrVO₃, and VO₂, whose ions really pair."], "caution": "Some of these results are doubtful; see the notes after them.", "structure": {"cell": {"a": 12.516, "b": 3.92, "c": 6.696, "beta": 106.3}, "sites": [["Ti", "4i", 0.202, 0, 0.3055], ["Nb", "4i", 0.1031, 0, 0.7236], ["O", "4i", 0.0536, 0, 0.362], ["O", "4i", 0.1375, 0, 0.0056], ["O", "4i", 0.2524, 0, 0.6403], ["O", "4i", 0.3688, 0, 0.3023]], "relaxed_in": "r²SCAN+U (U = 1.4 eV on Ti)", "starting_structure": "a calculated one from the Alexandria database"}, "values": {"conductivity_W_per_m_K": null}, "ground_state": {"method": "r²SCAN+U", "program": "dft", "energy_above_hull_meV_per_atom": 0, "magnetic_order": "antiferromagnetic"}, "notes_on_the_results": {"notes": ["The conductivity isn't settled, since the fitted force constants miss the cubic forces by 30.0%, where the limit is 25%. That is a failure of the fit, which in a magnet or a metal can come of the electrons changing their state as the atoms move.", "The solution itself came to 9.24 W/(m K), as a mean over directions. That and the figures below may be far off, and count as no values. The force constants were fitted to the forces in 58 randomly displaced supercells, with Born charges found by perturbation theory with PBEsol+U, on the crystal as relaxed in that, with a U of 4 eV on Ti.", "By direction, the solution came to 8.47 W/(m K) along a, 12.1 along b and 7.03 along c.", "The forces are those of the antiferromagnetic state that was calculated, at 0 K. Its spins or orbitals then have less symmetry than the crystal, so the fit averages the force constants over their domains, and misses the harmonic forces by 4.4%. Heat that the spins carry is left out, and so is their scattering of phonons. That scattering would lower the lattice's part, above all where the spins are disordered. In our test at 300 K, MnF₂, MnO and MnTe, and NiO and Fe₂O₃ with a U, came out at 0.7 to 1.4 times their measured conductivities, but Cr₂O₃ at 3.4 times.", "The heat capacity is 2.40 MJ/(m³ K). In displacements as large as classical thermal motion's, the cubic forces are 17% of the harmonic ones. The strongest bonds set that figure, which says little of a loosely held atom. Over all the modes, most of which carry little heat, the phonons' widths are on average 1.9% of their frequencies. Four-phonon collisions make 5% of the scattering of those that carry the heat.", "Half of the heat is carried by phonons below 77 cm⁻¹, and nine tenths below 263, in a spectrum that reaches 904. Half is carried by free paths of over 37 nm, in modes that hold 1.3% of the heat capacity. Half is carried by phonons that are faster than 3.4 km/s, and half by those that live longer than 8.5 ps. These medians follow whichever modes still carry the heat, so more scattering can raise them.", "By frequency, in steps of 50 cm⁻¹ from zero, the shares of the heat are 28, 36, 17, 5, 3, 4 and 3%, with 4% above 350. By branch, counted from the lowest at each wavevector, the first 6 carry 30, 27, 17, 5, 2 and 1%, and the other 30 together 16%.", "These are the 8 modes with the largest shares of the heat on this mesh of 910 wavevectors, each with its number of equivalent wavevectors, its frequency, speed and lifetime, and their joint share: branch 2 at q = (0, 1/13, 0), ×2, 21 cm⁻¹, 3.3 km/s, 240 ps, 3.2%; branch 1 at q = (1/5, 0, 0), ×2, 17 cm⁻¹, 3.0 km/s, 250 ps, 2.1%; branch 3 at q = (1/5, 0, 0), ×2, 41 cm⁻¹, 7.3 km/s, 40 ps, 2.0%; branch 2 at q = (1/5, 0, 0), ×2, 22 cm⁻¹, 4.3 km/s, 100 ps, 1.8%; branch 1 at q = (0, 1/13, 1/7), ×4, 31 cm⁻¹, 3.3 km/s, 71 ps, 1.6%; branch 3 at q = (1/5, 1/13, 0), ×4, 65 cm⁻¹, 7.5 km/s, 14 ps, 1.6%; branch 1 at q = (1/5, 1/13, 0), ×4, 28 cm⁻¹, 3.8 km/s, 54 ps, 1.6%; branch 2 at q = (0, 0, 1/7), ×2, 23 cm⁻¹, 3.0 km/s, 120 ps, 1.5%. The modes nearest Γ also stand for the longer waves that the mesh misses, so their shares, and those of the lowest frequencies, depend on the mesh.", "It would be 5% higher without four-phonon scattering, the same with one isotope of each element, and 1% lower by relaxation times, which treat every collision as resisting the flow. Tunnelling between modes gives 5% of it, or 0.46 W/(m K), which is left out of the shares of the heat above. Our own correction for the longest sound waves, which phono3py's mesh samples poorly, gives 10% of the conductivity. In grains of 100 nm, whose walls scatter every phonon, it is 6.23 W/(m K), or 67% as much. That includes 0.47 W/(m K) of tunnelling, which was calculated again with the walls' scattering added to the modes' widths. Of the heat in those grains, tunnelling aside, half is carried below 100 cm⁻¹ and nine tenths below 303, and the lowest three branches carry 64%. With tunnelling, the conductivity within such a grain is 5.24 W/(m K) along a, 8.56 along b and 4.94 along c. Tunnelling isn't calculated again for the mean values without four-phonon scattering and with one isotope of each element, but is held at 0.46 W/(m K).", "By the fitted force constants, the lowest optical mode at Γ is 97 cm⁻¹, moving the atoms mostly along b, with 89% of its kinetic energy on Nb; and the lowest mode of the waves that double the cell, at q = (0, 0, 1/2), is 45 cm⁻¹, moving the atoms mostly along b, with 55% of its kinetic energy on Nb, 26% on O and 19% on Ti. A mode can be low because its atoms are heavy, so these shares needn't show which atom is held most loosely.", "A separate calculation of its harmonic spectrum, by frozen waves, found no imaginary mode at its own wavevectors."]}, "run_times": {"this_property": ["Drawing of randomly displaced supercells: 3 s on 4 vCPUs (AMD EPYC).", "r²SCAN+U single point, 61 runs (spin-polarised): from 55 s (96 atoms, 4 k-points) to 14 min (72 atoms, 3×3×3 k-mesh) on 16 vCPUs, summing to 3.5 h.", "r²SCAN+U single point, with its SCF unconverged (72 atoms, 2×2×2 k-mesh, spin-polarised): 9.6 min on 16 vCPUs (AMD EPYC).", "r²SCAN+U single point (72 atoms, 2×2×2 k-mesh, spin-polarised): 12 min on 32 vCPUs (Intel Xeon).", "PBEsol+U single point, 3 runs (24 atoms, spin-polarised): from 9 s (36 k-points) to 25 s (140 k-points) on 16 vCPUs (AMD EPYC), summing to 45 s.", "PBEsol+U single point, 2 runs (24 atoms, 18 k-points, spin-polarised, light settings): 12 to 14 s each on 4 vCPUs (AMD EPYC).", "PBEsol+U search for the lowest filling of the orbitals, 2 runs (24 atoms, 12 k-points, spin-polarised, light settings): 10 s to 2.1 min each on 4 vCPUs (AMD EPYC).", "PBEsol+U relaxation (24 atoms, 36 k-points, spin-polarised, 7 steps): 20 s on 16 vCPUs (AMD EPYC).", "PBEsol+U single point with band energies, 2 runs (24 atoms, 140 k-points, spin-polarised): 30 s (bands at 31 k-points) and 42 s (bands at 102 k-points) on 16 vCPUs (AMD EPYC).", "PBEsol+U DFPT permittivity and Born charges with their ground state (24 atoms, 48 k-points, 4×4×4 k-mesh for the field's response in a reduced basis, spin-polarised): 5.0 min on 16 vCPUs (AMD EPYC).", "phono3py and FourPhonon, phonon Boltzmann transport with three-phonon scattering and randomly sampled four-phonon processes, after a fit of force constants to given forces (12 atoms, 910 three-phonon q-points): 7.8 min on 16 vCPUs (Intel Xeon).", "Together these used 69 vCPU-hours."]}}